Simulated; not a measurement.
{"formula": "K2MoOCl5", "space_group": "Pnma", "property": "electronic permittivity and Born charges", "method": {"name": "HSE06 perturbation theory, with the ions held, on the structure from r²SCAN+U+rVV10 (U = 2.7 eV on Mo), in its magnetic order", "program": "dft", "known_error": "In our tests of HSE06 on 15 magnetic insulators, beside four in which it gave no value or didn't finish, the electronic permittivity was typically 6% from the measured one, and no crystal's mean error was much over 10%, except in two compounds of Eu, whose values were 20 and 51% too high, but no tested crystal had a moment on a 4d or 5d metal."}, "notes": ["The indices and the reflectance, at normal incidence, hold well below the gap and above the vibrations, and the polarisability is by Clausius and Mossotti's relation. A single permittivity is a mean over directions, and the single index and the reflectance follow from the mean electronic permittivity. The principal indices are listed lowest first, and the birefringence is their spread.", "Tensors have x along a and y in the plane of a and b, and a Born tensor is that of the atom at its site's listed position, with a row for each direction of the field. An element's sites are numbered in the structure's order.", "The structure's stability wasn't tested in HSE06.", "The remaining notes are on the crystal's structure and ground state.", "r²SCAN+U+rVV10 can choose the wrong magnetic order, or give one to a crystal that really has none.", "A U can give moments to a compound with one d electron that really has none, as it does the metal SrVO₃, and VO₂, whose ions really pair."], "caution": "The crystal's structure or ground state is in some doubt; see the notes after the results.", "values": {"electronic_permittivity": 2.96, "refractive_index": 1.72, "principal_refractive_indices": [1.703, 1.714, 1.746], "birefringence": 0.043, "reflectance_below_the_gap": 0.07, "electronic_polarisability_Å3_per_formula_unit": 20.7, "electronic_permittivity_tensor": [[2.9, 0, 0], [0, 3.05, 0], [0, 0, 2.94]], "born_charges_e": [{"site": "K", "mean": 1.22, "tensor": [[1.22, 0.04, 0.01], [0.03, 1.24, 0.06], [0.06, 0.06, 1.2]]}, {"site": "Mo", "mean": 3.79, "tensor": [[3.72, 0, 0.06], [0, 3.95, 0], [0, 0, 3.7]]}, {"site": "O", "mean": -1.15, "tensor": [[-1.49, 0, 0.66], [0, -0.75, 0], [0.64, 0, -1.19]]}, {"site": "Cl1", "mean": -1.21, "tensor": [[-1.45, 0, 0.39], [0, -0.96, 0], [0.45, 0, -1.22]]}, {"site": "Cl2", "mean": -0.96, "tensor": [[-1.0, 0, -0.52], [0, -0.64, 0], [-0.57, 0, -1.24]]}, {"site": "Cl3", "mean": -0.96, "tensor": [[-0.98, 0, -0.6], [0, -0.64, 0], [-0.44, 0, -1.26]]}, {"site": "Cl4", "mean": -0.98, "tensor": [[-0.61, -0.03, 0.03], [0.04, -1.72, 0.07], [0.01, 0.02, -0.6]]}]}, "structure": {"cell": {"a": 13.165, "b": 9.827, "c": 6.765}, "sites": [["K", "8d", 0.1431, 0.0018, 0.1751], ["Mo", "4c", 0.4052, 0.25, 0.1732], ["O", "4c", 0.5034, 0.25, 0.0186], ["Cl", "4c", 0.2486, 0.25, 0.4078], ["Cl", "4c", 0.2752, 0.25, 0.9227], ["Cl", "4c", 0.5003, 0.25, 0.479], ["Cl", "8d", 0.1071, 0.5058, 0.6937]], "relaxed_in": "r²SCAN+U+rVV10 (U = 2.7 eV on Mo)", "starting_structure": "a measured one from the Crystallography Open Database"}, "ground_state": {"method": "r²SCAN+U+rVV10", "program": "dft", "energy_above_hull_meV_per_atom": 0, "magnetic_order": "antiferromagnetic"}, "notes_on_the_results": {"notes": ["The remaining notes are on the crystal's structure and ground state.", "The gap in r²SCAN+U+rVV10 may be too narrow, but a U on Mo or W can also open a gap in a crystal that is really a metal."]}, "run_times": {"this_property": ["HSE06 single point (36 atoms, 8 k-points, spin-polarised): 15 min on 16 vCPUs (Intel Xeon).", "HSE06 DFPT permittivity and Born charges with their ground state (36 atoms, 8 k-points, further k-points of its own for the field's response, spin-polarised): 20 min on 32 vCPUs (Intel Xeon).", "Together these used 15 vCPU-hours."]}}